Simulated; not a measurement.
{"formula": "Hf2TiPtN", "space_group": "P4/mmm", "property": "magnetic ground state among collinear orders", "method": {"name": "r²SCAN", "program": "dft", "known_error": "On metals with no moment on V to Ni or in an f shell in our tests, it told rightly whether a magnet has a net moment or is an antiferromagnet in 4 of 7, gave moments to 7 of 18 that have no magnetic order, and made weak magnets' moments several times too large. Its competing phases and elements may have used any of our builds. Put on one zero, their energies agreed within 0.13 meV per atom in nine of ten, but about one magnetic run in fifty ended in another state."}, "notes": ["The moments are spins alone, and a site's is that within a sphere whose radius is about 0.4 of its atom's shortest bond.", "The values with spin–orbit coupling rest on a further run, with no atom moved and the spins started along c. All the others leave it out."], "caution": "Some of these results are doubtful; see the notes after them.", "values": {"magnetic_order": "antiferromagnetic", "kind_of_order_is_decided_in_this_method": false, "net_moment_μB_per_formula_unit": 0.0, "site_moments_μB": {"Ti": [0.19, -0.19]}, "with_spin_orbit": {"sizes_of_spin_moments_μB": {"Ti": 0.25}}, "without_it_on_the_same_k_points": {"sizes_of_spin_moments_μB": {"Ti": 0.25}}, "list_of_orders": [{"order": "the ground state's order (spins opposed in all of the Ti–Ti pairs at 4.09 Å)", "energy_meV_per_magnetic_atom": -2.8}, {"order": "parallel spins (0.1 μB on Ti)", "energy_meV_per_magnetic_atom": 0}]}, "structure": {"cell": {"a": 4.359, "c": 4.096}, "sites": [["Hf", "2e", 0, 0.5, 0.5], ["Ti", "1a", 0, 0, 0], ["Pt", "1c", 0.5, 0.5, 0], ["N", "1b", 0, 0, 0.5]], "relaxed_in": "r²SCAN", "starting_structure": "a calculated one from the Alexandria database"}, "ground_state": {"method": "r²SCAN", "program": "dft", "energy_above_hull_meV_per_atom": 98}, "notes_on_the_results": {"notes": ["By their coarse meshes of k-points, the list's energies can be several meV off.", "The magnetic order is undecided, since the lowest states are too close to rank with confidence. The values are for one of them. Spins are opposed in all of the Ti–Ti pairs at 4.10 Å and in all at 4.36 Å. The spins form alternating (111) layers, 2.5 Å apart. The pairs that N bridges at over 140° are Ti–N–Ti at 4.10 Å (180°), all opposed. Only some starts reach its moments, and DFT often gives such a metal moments that the real one lacks, so this one's may not be real.", "This is the lowest state found from seven collinear starts. The list's distances and energies, per Ti, are from rougher runs with fewer k-points, on the structure relaxed from parallel spins. With the two compared states relaxed and with the full k-points, this state lies 2.0 meV per Ti below the state without moments.", "Spin–orbit coupling takes the ground state's density of states at the Fermi level from 0.42 to 0.52 per eV per atom."]}}